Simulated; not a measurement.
{"material": "amorphous Sb₄₈Ge₁₆Te₃₆", "nominal_atomic_percent": {"Ge": 16.0, "Sb": 48.0, "Te": 36.0}, "how_its_cells_were_made": "A learned potential (a NEP) cooled 6 melts of about 100 atoms (starting temperature 1200 K) at 0.7 to 6.3 K/ps, under 0.3 GPa, and another, PET-MAD, annealed them. VASP, in r²SCAN+rVV10 without spin, then relaxed each glass's atoms and volume at 0 K. The melts were cooled under a load, which was chosen to bring six trial glasses near their measured densities. So fast a quench leaves more disorder than a real glass has, and the composition may really crystallise or unmix.", "cell": "Number 3 of 6. One cell's values scatter about the glass's.", "atoms_in_the_cell": {"Ge": 16, "Sb": 48, "Te": 36}, "structure": {"method": "A learned potential's quench, last relaxed in r²SCAN+rVV10 by our DFT code.", "cubic_cell_side_angstrom": 14.967, "positions_angstrom": {"Ge": [[10.37, 3.52, 6.09], [10.47, 1.39, 7.37], [11.77, 1.05, 9.56], [7.4, 1.91, 5.34], [7.14, 8.95, 2.14], [6.02, 5.29, 2.27], [4.41, 6.32, 11.28], [13.56, 11.52, 1.88], [0.22, 7.54, 5.58], [4.14, 9.54, 13.82], [5.04, 2.01, 4.6], [3.66, 3.92, 11.28], [6.66, 7.35, 5.48], [5.07, 7.23, 13.5], [13.06, 4.44, 11.75], [11.05, 3.23, 10.79]], "Sb": [[6.96, 3.72, 8.75], [1.91, 9.33, 0.38], [0.12, 8.36, 3.0], [2.0, 12.2, 11.22], [9.92, 12.11, 8.58], [4.15, 2.72, 8.88], [7.25, 11.08, 8.85], [3.75, 0.13, 12.41], [1.1, 6.81, 13.49], [8.4, 8.54, 9.72], [11.26, 7.04, 5.69], [0.08, 10.52, 9.98], [9.39, 13.88, 11.63], [3.23, 5.17, 7.64], [8.96, 8.31, 6.83], [2.16, 7.79, 10.91], [8.01, 9.88, 13.29], [14.63, 14.37, 12.21], [3.42, 5.63, 14.87], [5.59, 13.7, 14.4], [0.87, 10.86, 7.17], [1.01, 1.38, 10.58], [9.7, 10.98, 5.99], [4.92, 1.26, 2.04], [1.58, 4.76, 3.13], [12.75, 2.04, 0.28], [13.19, 8.51, 7.17], [13.02, 14.25, 4.43], [0.96, 1.91, 2.91], [0.95, 4.09, 11.87], [3.05, 11.36, 2.28], [10.18, 10.97, 14.87], [13.38, 12.97, 9.9], [11.06, 9.67, 9.64], [6.79, 14.04, 2.51], [13.6, 2.1, 4.64], [6.03, 10.86, 0.16], [13.54, 8.92, 13.05], [7.83, 4.46, 6.02], [3.59, 13.34, 4.96], [7.58, 7.19, 14.44], [9.53, 3.07, 13.02], [3.59, 11.7, 7.35], [12.34, 9.28, 2.85], [2.54, 13.91, 8.87], [6.85, 12.38, 11.4], [12.05, 4.96, 7.53], [8.89, 1.03, 3.25]], "Te": [[12.08, 13.7, 1.85], [11.41, 3.56, 3.64], [2.96, 13.64, 0.65], [2.4, 8.32, 6.76], [14.37, 5.93, 1.75], [7.23, 2.92, 1.52], [7.84, 1.26, 11.53], [12.74, 6.95, 11.01], [0.28, 4.9, 5.64], [7.77, 5.24, 12.32], [13.97, 2.39, 8.79], [11.76, 11.03, 12.02], [12.19, 0.76, 12.78], [0.56, 1.99, 0.09], [3.76, 7.59, 1.9], [8.21, 6.58, 3.36], [11.76, 8.15, 0.2], [5.29, 14.45, 10.09], [3.18, 1.01, 6.16], [9.05, 13.67, 14.42], [9.91, 5.17, 9.35], [12.56, 10.87, 5.72], [4.11, 10.24, 11.25], [12.22, 4.64, 14.25], [6.37, 13.44, 5.25], [4.94, 2.57, 13.13], [5.73, 9.58, 4.3], [4.68, 4.6, 4.59], [10.4, 14.41, 5.52], [7.87, 0.94, 7.8], [0.61, 12.04, 3.55], [14.65, 11.46, 14.51], [5.52, 6.58, 8.89], [0.9, 5.51, 9.38], [14.85, 13.78, 7.52], [9.03, 10.84, 2.47]]}}, "density": {"method": "The volume that VASP's r²SCAN+rVV10 gave after the learned potential's quench.", "known_error": "It was about 4% under the measured density in 32 chalcogenide glasses and films.", "g_per_cm3": 5.75}, "thermal_conductivity": {"method": "Calculated by the harmonic theory of Allen and Feldman, in r²SCAN+rVV10 without spin, by our plane-wave PAW DFT code. That relaxed the cell's atoms again at its volume, to 0.003 eV/Å, and found its force constants by perturbation theory, at 300 eV and Γ. They were interpolated to 4×4×4 wavevectors. The long-ranged forces of the Born charges are left out in this cell, where the filled and empty levels at that k-point, which may be a defect's, lie within 0.5 eV, and the levels there are smeared by 0.05 eV. A mode's diffusivity sums its couplings to the others by the heat flux, and we gave that sum's delta function a Gaussian's standard deviation of 0.29 meV, which is four spacings of the lower half of the modes. The modes have Bose–Einstein statistics, and the structure is frozen at every temperature. Anharmonicity, the long free paths of sound waves, any electrons' heat and a film's interfaces are left out.", "known_error": "It usually reads low, and it failed its check on changes. For about 35 chalcogenide glasses and films at room temperature, it gave a median of about 0.75 of the measured value, and 0.6 to 1.15 for eight in ten. Most bulk selenides read about 0.7, as did Ge₂Sb₂Te₅, the best-measured film, while one laboratory's films and two Te-rich glasses mostly read high. It followed the changes among bulk Ge–Ga–Se glasses, but among like tellurides it did worse than assuming none. Other temperatures are unchecked, and many such glasses soften or crystallise below 600 K.", "at_300_k_w_per_m_k": 0.149, "along_x_y_and_z_at_300_k_w_per_m_k": [0.142, 0.173, 0.133], "by_temperature_w_per_m_k": {"100 K": 0.14, "150 K": 0.146, "200 K": 0.148, "250 K": 0.149, "300 K": 0.149, "400 K": 0.15, "500 K": 0.15, "600 K": 0.15}}, "notes_on_the_results": {"remarks": ["3 of the 6 melts showed Bragg peaks at first, and ended amorphous only when cooled again, faster."]}, "run_times": ["r²SCAN+rVV10 relaxation, perturbation theory and Allen–Feldman sums in our DFT code (100 atoms): 2,922 s on 16 vCPUs (AMD EPYC)."]}